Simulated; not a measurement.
{"formula": "HfZn12", "space_group": "I4/mmm", "property": "electric field gradients and quadrupole couplings", "method": {"name": "r²SCAN", "program": "dft", "known_error": "In our tests on 74 crystals, 83 quadrupole couplings of various elements lay typically 10% from the measured ones, and within 25% four times in five, though small ones can be far off."}, "notes": ["The gradients are for atoms at rest. Vzz is the tensor's principal value of largest size. A coupling is the size of eQVzz/h, for the isotope's tabulated quadrupole moment Q (Stone, IAEA, INDC(NDS)-0833, 2021). A site's number counts its element's sites in the structure's order.", "Spin–orbit coupling is left out, which can move the gradients at and beside Hf. In our tests it moved some heavy elements' by next to nothing, and Bi's in Bi₂Se₃ by over half."], "caution": "Some of these results are doubtful; see the notes after them.", "structure": {"cell": {"a": 8.575, "c": 5.118}, "sites": [["Hf", "2a", 0, 0, 0], ["Zn", "8f", 0.25, 0.25, 0.25], ["Zn", "8i", 0.3513, 0, 0], ["Zn", "8j", 0.2881, 0.5, 0]], "relaxed_in": "r²SCAN", "starting_structure": "a calculated one from the Alexandria database"}, "values": {"sites": {"Hf": {"Vzz_1e21_V_per_m2": -1.16, "asymmetry": 0.0, "isotope": "177Hf", "quadrupole_coupling_size_MHz": 94.2, "highest_NQR_line_MHz": 20.2}, "Zn1": {"Vzz_1e21_V_per_m2": -1.32, "asymmetry": 0.95, "Vzz_axis": "at 32° to its shortest bond (to Zn)", "isotope": "67Zn", "quadrupole_coupling_size_MHz": 3.89, "highest_NQR_line_MHz": 1.04}, "Zn2": {"Vzz_1e21_V_per_m2": 3.93, "asymmetry": 0.86, "Vzz_axis": "along c", "isotope": "67Zn", "quadrupole_coupling_size_MHz": 11.6, "highest_NQR_line_MHz": 3.14}, "Zn3": {"Vzz_1e21_V_per_m2": 1.89, "asymmetry": 0.03, "Vzz_axis": "at right angles to c", "isotope": "67Zn", "quadrupole_coupling_size_MHz": 5.59, "highest_NQR_line_MHz": 1.68}}}, "ground_state": {"method": "r²SCAN", "program": "dft", "energy_above_hull_meV_per_atom": 0, "magnetic_order": "none"}, "notes_on_the_results": {"notes": ["At Zn1, a coarser mesh of k-points changes the gradient by 6%.", "At Hf, a coarser mesh of k-points may change the gradient by up to a quarter, or by 0.04 × 10²¹ V/m² where it is small.", "Where the asymmetry is near 1, Vzz's sign and axis say little."]}, "run_times": {"this_property": ["r²SCAN single point with electric field gradients (13 atoms, 1,215 k-points): 14 s on 16 vCPUs (AMD EPYC).", "r²SCAN single point with electric field gradients (13 atoms, 500 k-points): 28 s on 4 vCPUs (AMD EPYC).", "Together these used 5.6 vCPU-minutes."]}}